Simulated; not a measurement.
{"title": "A matched pair for the selective deposition of HfO₂: HfCl₄, with SiH₃(nBu) as the inhibitor, on W(110) and on Si₃N₄", "precursor": "HfCl₄ [hafnium tetrachloride]", "inhibitor": "SiH₃(nBu) [butylsilane]", "series": ["Selective deposition: each precursor, after SiH₃(nBu) [butylsilane], on two surfaces. The first is bare W(110), and the second is amorphous Si₃N₄ with 4.3 NH₂ and 4.3 NH per nm²", "Selective deposition: HfCl₄ [hafnium tetrachloride], after each inhibitor, on two surfaces. The first is bare W(110), and the second is amorphous Si₃N₄ with 4.3 NH₂ and 4.3 NH per nm²"], "method": "Plane-wave PAW DFT, on periodic slabs. Learned potentials quenched any glass and proposed the poses and paths, and r²SCAN+rVV10 refined the lowest, so it gives the structures, bond lengths and charges. The other functionals' energies are single points on those structures, with hybrids only where the slab has a gap. A lower pose or path may exist, and only a few sorts of first reaction were searched. On a layer those were up to three sorts at what is left of the surface, and one attack on the inhibitor.", "known_errors": "Such calculations failed our test of whether they predict a measured selectivity. A kinetic rule, which we fixed beforehand, turned their energies into a call of growth on one surface, on the other, or with no selectivity. It was right for 22 of 50 published cases (44%), where always saying “no selectivity” is right for 25. Of the 25 selective cases it got 6 and had 3 backwards, and it called 9 of the other 25 selective. Where all the functionals agreed it was right for 19 of 38. On 24 further cases it got 11, as does that same guess. This tests the slabs, the energies and that rule together, and says nothing of any one energy's accuracy. The simpler comparisons of rates that are given here weren't tested themselves, and neither they nor the methods' agreement should be read as a forecast of whether or where a film grows. Each surface is one small, ideal patch, which is taken to stay as it is. A rate is that of the most reactive site that was found, however scarce, so a face with few such sites can seem as reactive as one with many. Steps, grain boundaries, dirt, later reactions, the precursor's decomposition in the gas and the growth of nuclei are left out, so a ratio of first steps' rates isn't a film's selectivity. This method's transition states missed our check against measurements: r²SCAN+rVV10 put 18 of 19, mostly of small molecules on silicon and metals, lower against the gas than experiments do, and was off by 0.38 eV on average (76% of their mean size, or 3.7 decades in a rate at 250 °C), and rev-vdW-DF2 by 0.30 eV (59%). A second check judged r²SCAN+rVV10's mean errors by pass marks that we fixed beforehand. Its measurements are mostly of small molecules, and its desorptions mostly of weakly bound ones, near 200 K. The 55 free-energy barriers to desorption from metals were 22% off, mostly too high, which passes, but is no better than guessing one value for all (rev-vdW-DF2 was 30% off, mostly too low, and misses). Without Au and Ag r²SCAN+rVV10's error is 32%, which would miss. The 31 on bare oxides and graphite were 18% off, which passes (rev-vdW-DF2 was 29% off, and misses). The 20 prefactors of desorption were 1.5 decades off, mostly too high, which only just passes, but is no better than guessing one value for all. The 16 free-energy barriers to a first reaction on metals were 26% off, mostly too low, which misses (rev-vdW-DF2 was 26% off, mostly too low, and misses). The 14 free-energy barriers to a layer's decomposition on metals were 51% off, mostly too high, which misses, and is no better than guessing one value for all (rev-vdW-DF2 was 50% off, and misses). The worst was four times too high, in a perfect layer that left its fragments no free site, and 3 more layers gave no value. The 10 chances that a precursor reacts at a collision were 4.2 decades off, too high in 8, which misses, and is no better than guessing one value for all (rev-vdW-DF2 was 4.0 decades off, too high in 8, and misses). About half of those references are our estimates from the dose that saturates a face, whereas the calculation is for its best site. The 12 chances that H₂ or CH₄ reacts at a collision with a metal were 1.6 decades off, too high in 12, which passes (rev-vdW-DF2 was 1.0 decades off, too high in 10, and passes). The 43 full layers' densities were 27% off, which misses. On metals the outcome was right for 42 of 43 molecules that react on heating, and 18 of 27 that leave whole, which misses. Another 5 of its slowest cases hadn't ended. No rate was checked for a precursor of Mo, Ru or Hf, on a native oxide, or for any precursor on a layer. The Si₃N₄ slab isn't in its lowest form. The values here count from the slab as it was prepared, unless they say otherwise.", "definitions": "Energies are electronic ones, in eV, with no zero-point term. A binding energy, a top and a reaction energy count from the surface and the molecule apart, and are negative where they lie lower. A reaction's top is its highest saddle, or what stands in for one, and its products may lie higher still. Its barrier is that top above the whole molecule's bound state, as it's given. No barrier was searched between that state and the gas or a path's start, so the desorption barrier is taken as the binding's size. A reaction's values are those of the site where its path was followed, and its product may lie lower at another. A table of the fastest reaction's rates takes each method's own fastest at each temperature. But on a layer each reaction's way in from the gas was followed too, and gives the top where it's the harder step. A layer's loss counts from the intact layer, with any co-reactant apart. It's that of one of the better-held molecules, so a weaker one may go sooner, and the last ones later. A method that has no value for it is given r²SCAN+rVV10's in the fates. Those and the uptakes are a freshly dosed layer's, before any co-reactant. A star marks what is bound to the surface, and ·H a molecule or ligand that has taken up a hydrogen.", "rates": {"about": "Rates are by transition-state theory, from each named method's energies on r²SCAN+rVV10's structures, with a value for each temperature. The spread is the range of the methods' logarithms. rev-vdW-DF2 and optB88-vdW are close kin, so their agreement shows little. Gases are ideal, with their translation, rigid rotation, symmetry number and spin. Calculated vibrations are r²SCAN+rVV10's harmonic ones, of the whole molecule and of the surface's light atoms that it engages. A small imaginary one counts as real, and any under 50 cm⁻¹ is raised to that. Vibrations from the clean face are r²SCAN+rVV10's harmonic ones for the same sort of state without the inhibitor, so they leave out any entropy that crowding takes. Estimated vibrations come from a rule of ours, which turns a gas's rigid motions into soft vibrations and is fitted to calculated ones, so their prefactors are only typical ones. On 919 calculated states, most of them outside that fit, it misses the free energy's thermal part by 12% on average (about 13-fold in a rate at 280 °C), and by far more with bulky ligands, so it's shifted to match a like calculated state where there is one. Every site is taken to cover 0.2 nm², to match the calculated one, to ignore its neighbours and to trap each molecule that strikes it while it's empty. Desorption follows from that by detailed balance. “At once” marks a constant over kT/h, about 10¹³ s⁻¹, where this theory fails and no spread is given. A reaction's rate is how fast an unreacted site is converted for good, if that were its only reaction. A product can fall back until its by-product leaves, or until a further step uses it up, which is assumed to take a second. Only the time that a site spends unreacted is counted, so a rate can exceed that step's. A reaction with no barrier, whose product lies below the bound molecule, is taken straight from the gas, with no wait as that molecule, so its rate is an upper limit. An H atom that splits off an arriving molecule on a metal is assumed not to return. The rate includes the wait for a molecule, so it can't exceed the collisions, and methods that all reach that limit may still differ on the barrier. Tunnelling, other conformers and a weakly bound molecule's free gliding are left out, so the spread isn't the whole error. These are single steps on an ideal face, and not rates of growth.", "celsius": [150, 250, 350], "pressures_Pa": {"precursor": 10, "inhibitor": 100}}, "surfaces": {"W(110)": {"is": "bare W(110)", "work_function_eV": {"r²SCAN+rVV10": 4.99}}, "Si₃N₄": {"is": "amorphous Si₃N₄ with 4.3 NH₂ and 4.3 NH per nm²", "note": "This is one patch of 1.2 nm² of one glass, whose sites differ from each other and from other patches'. Its top has tetrahedra that share an edge, which may be unusually reactive.", "slab's_band_edges_from_the_vacuum_eV": {"r²SCAN+rVV10": {"highest_filled": -4.53, "lowest_empty": -0.76}, "HSE06-D3(BJ)": {"highest_filled": -5.15, "lowest_empty": -0.75}}}}, "precursor_on_the_clean_surfaces": {"W(110)": {"cell": "1.13 nm², 64 atoms before the gas, 3×3 k-points and 510 eV", "whole_molecule": {"held_by": "4 bonds between its Hf and the face's W and 3 bonds between its Cl and the face's W", "shortest_distances_Å": {"its Hf to the face's W": 2.76, "its Cl to the face's W": 2.51}, "its_most_stretched_bond": "Hf–Cl, by 10%", "bader_charge_of_the_bound_molecule_e": -0.65, "binding_energy_eV": {"r²SCAN+rVV10": -3.09, "rev-vdW-DF2": -2.74, "optB88-vdW": -2.7, "spread": "0.39 eV (13%)"}, "vibrations": "calculated", "desorption": {"log10_prefactor_per_second_at_250_C": 17.4, "log10_rate_constant_per_second": {"r²SCAN+rVV10": [-18.1, -11.3, -6.7], "rev-vdW-DF2": [-14.0, -8.0, -3.9], "optB88-vdW": [-13.5, -7.6, -3.6], "spread": [4.6, 3.7, 3.1]}}}, "fastest_reaction_by_r²SCAN+rVV10_at_250_C": {"equation": "HfCl₄ → HfCl₃* + Cl*", "doubts": ["Some of these results are doubtful; see the notes after them."], "sort": "scission of its Hf–Cl bond", "lengths_at_its_top_Å": {"Hf–Cl, parting": 3.27}, "bader_charge_of_the_gas's_atoms_at_its_end_e": -1.16, "reaction_energy_eV": {"rev-vdW-DF2": -2.66, "optB88-vdW": -2.48}, "vibrations": "calculated", "log10_prefactor_per_second_at_250_C": 12.2, "notes_on_the_results": {"doubts": ["By r²SCAN+rVV10 at 250 °C its product mostly falls back, so its rate rests on the assumed further step, and would be higher if that is quicker, as when its parts move apart on the metal or one of them desorbs."]}}}, "Si₃N₄": {"cell": "1.16 nm², 105 atoms before the gas, 1×1 k-points and 510 eV", "whole_molecule": {"held_by": "2 bonds between its Hf and the face's N and 1 hydrogen bond between its Cl and the face's H", "shortest_distances_Å": {"its Hf to the face's N": 2.32, "its Cl to the face's H": 2.37}, "its_most_stretched_bond": "Hf–Cl, by 7%", "bader_charge_of_the_bound_molecule_e": -0.2, "binding_energy_eV": {"r²SCAN+rVV10": -2.08, "rev-vdW-DF2": -1.84, "optB88-vdW": -2.03, "HSE06-D3(BJ)": -2.35, "ωB97M-V": -2.29, "spread": "0.51 eV (25%)"}, "vibrations": "calculated", "desorption": {"log10_prefactor_per_second_at_250_C": 17.7, "log10_rate_constant_per_second": {"r²SCAN+rVV10": [-5.6, -1.1, 1.9], "rev-vdW-DF2": [-2.8, 1.1, 3.8], "optB88-vdW": [-5.0, -0.7, 2.3], "HSE06-D3(BJ)": [-8.9, -3.8, -0.3], "ωB97M-V": [-8.2, -3.2, 0.1], "spread": [6.1, 4.9, 4.1]}}}, "fastest_reaction_by_r²SCAN+rVV10_at_250_C": {"equation": "N–H* + HfCl₄ → N–HfCl₃* + HCl", "sort": "exchange of its Cl with the face's N–H", "lengths_at_its_top_Å": {"N–H, parting": 1.52, "Hf–Cl, parting": 4.18, "Hf–N, forming": 2.13}, "reaction_energy_with_the_by_product_in_the_gas_eV": {"r²SCAN+rVV10": -0.81, "rev-vdW-DF2": -0.64, "optB88-vdW": -0.76, "HSE06-D3(BJ)": -1.02, "ωB97M-V": -0.99, "spread": "0.38 eV (47%)"}, "desorption_barrier_of_the_by_product_eV": {"r²SCAN+rVV10": 0.48, "rev-vdW-DF2": 0.44, "optB88-vdW": 0.48, "HSE06-D3(BJ)": 0.49, "ωB97M-V": 0.37, "spread": "0.12 eV (25%)"}, "vibrations": "calculated", "log10_prefactor_per_second_at_250_C": 12.0}}}, "inhibitor_on_the_clean_surfaces": {"W(110)": {"cell": "1.13 nm², 64 atoms before the gas, 3×3 k-points and 510 eV", "whole_molecule": {"held_by": "3 bonds between its Si and the face's W and 3 bonds between its H and the face's W", "shortest_distances_Å": {"its Si to the face's W": 2.5, "its H to the face's W": 1.79}, "its_most_stretched_bond": "Si–H, by 20%", "bader_charge_of_the_bound_molecule_e": -0.71, "binding_energy_eV": {"r²SCAN+rVV10": -3.58, "rev-vdW-DF2": -3.04, "optB88-vdW": -2.85, "spread": "0.73 eV (20%)"}, "vibrations": "calculated", "desorption": {"log10_prefactor_per_second_at_250_C": 18.7, "log10_rate_constant_per_second": {"r²SCAN+rVV10": [-24.1, -15.9, -10.4], "rev-vdW-DF2": [-17.7, -10.7, -6.0], "optB88-vdW": [-15.4, -8.9, -4.5], "spread": [8.7, 7.0, 5.9]}}}, "fastest_reaction_by_r²SCAN+rVV10_at_250_C": {"equation": "SiH₃(nBu) → SiH₂(nBu)* + H*", "doubts": ["Some of these results are doubtful; see the notes after them."], "sort": "scission of its Si–H bond", "bader_charge_of_the_gas's_atoms_at_its_end_e": -0.95, "reaction_energy_eV": {"r²SCAN+rVV10": -3.84, "rev-vdW-DF2": -3.27, "optB88-vdW": -3.07, "spread": "0.77 eV (20%)"}, "vibrations": "calculated", "notes_on_the_results": {"doubts": ["No barrier was found on the path to its product, so its rate is an upper limit.", "Its reaction energy is that of a lower form of the product, to which no way was calculated."]}}, "other_reactions": [{"equation": "SiH₃(nBu) → C₄H₁₁Si* + H*, by C–H scission", "doubts": ["Some of these results are doubtful; see the notes after them."], "r²SCAN+rVV10": {"reaction_energy_eV": -3.52}, "notes_on_the_results": {"doubts": ["Another proposed path, which might be lower, came to nothing in DFT."]}}]}, "Si₃N₄": {"cell": "1.16 nm², 105 atoms before the gas, 1×1 k-points and 510 eV", "whole_molecule": {"held_by": "no bond or hydrogen bond, going by distances", "shortest_distances_Å": {"its Si to the face's N": 3.16}, "bader_charge_of_the_bound_molecule_e": -0.03, "binding_energy_eV": {"r²SCAN+rVV10": -0.66, "rev-vdW-DF2": -0.6, "optB88-vdW": -0.81, "HSE06-D3(BJ)": -0.81, "ωB97M-V": -0.77, "spread": "0.21 eV (32%)"}, "vibrations": "calculated", "desorption": {"log10_prefactor_per_second_at_250_C": 17.4, "log10_rate_constant_per_second": {"r²SCAN+rVV10": [10.8, 12.1, 12.9], "rev-vdW-DF2": [11.5, 12.6, "at once"], "optB88-vdW": [9.0, 10.6, 11.7], "HSE06-D3(BJ)": [9.0, 10.6, 11.7], "ωB97M-V": [9.5, 11.0, 12.0], "spread": [2.5, 2.0, null]}}}, "fastest_reaction_by_r²SCAN+rVV10_at_250_C": {"equation": "N–H* + SiH₃(nBu) → N–SiH₂(nBu)* + H₂", "sort": "exchange of its H with the face's N–H", "lengths_at_its_top_Å": {"N–H, parting": 1.21, "Si–H, parting": 1.87, "H–H, forming": 1.17, "Si–N, forming": 1.85}, "reaction_energy_with_the_by_product_in_the_gas_eV": {"r²SCAN+rVV10": -0.86, "rev-vdW-DF2": -0.82, "optB88-vdW": -1.02, "HSE06-D3(BJ)": -0.96, "ωB97M-V": -0.95, "spread": "0.20 eV (23%)"}, "desorption_barrier_of_the_by_product_eV": {"r²SCAN+rVV10": 0.07, "rev-vdW-DF2": 0.06, "optB88-vdW": 0.08, "HSE06-D3(BJ)": 0.08, "ωB97M-V": 0.08, "spread": "0.02 eV"}, "vibrations": "calculated", "log10_prefactor_per_second_at_250_C": 11.6}}}, "inhibitor_layers": {"W(110)": {"form": "a layer of SiC₄H₁₁ from SiH₃(nBu), held by Si–W bonds (SiH₃(nBu) → SiC₄H₁₁* + ½ H₂)", "molecules_in_the_cell": 7, "molecules_per_nm2": 4.7, "height_Å": 7.7, "bonds_to_the_face": {"Si–W": {"for_each_molecule": 3.0, "mean_Å": 2.53}}, "share_of_the_face_hidden_from_above": 0.98, "widest_opening_from_above_Å": 0.8, "widest_opening_with_one_missing_Å": 2.1, "energy_of_adding_the_first_eV": {"r²SCAN+rVV10": -2.89, "rev-vdW-DF2": -2.52, "optB88-vdW": -2.39, "spread": "0.50 eV (17%)"}, "loss_by_heat": {"equation": "C₄H₁₁Si* → C₄H₉* + H₂Si*", "doubts": ["Some of these results are doubtful; see the notes after them."], "reaction_energy_eV": {"r²SCAN+rVV10": 1.71, "rev-vdW-DF2": 1.58, "optB88-vdW": 1.59, "spread": "0.13 eV (8%)"}, "vibrations": "calculated and estimated", "log10_rate_of_crossing_its_top_per_molecule_per_second": {"r²SCAN+rVV10": [-12.3, -7.4, -4.1], "rev-vdW-DF2": [-10.6, -6.0, -2.9], "optB88-vdW": [-10.8, -6.2, -3.1], "spread": [1.7, 1.4, 1.2]}, "notes_on_the_results": {"doubts": ["By r²SCAN+rVV10 at 250 °C its product mostly falls back, so its rate of crossing is an upper limit on its decomposing by this path.", "A stretch of its way has no located saddle, and a higher one may lie there.", "In C₄H₁₁Si* → C₄H₉* + H₂Si* nothing was followed to the gas. Its products lie where the path ended, which may be far above their lowest places. So the molecule may decompose nearly as fast as it crosses that top."]}}, "notes_on_the_results": {"doubts": ["With one more molecule, other bonds changed as DFT relaxed it, so a denser layer of further products may form."]}}, "Si₃N₄": {"no_layer": "No layer was built, since by r²SCAN+rVV10 the whole molecule leaves within a second even at 100 °C, and no reaction that was found would leave a lasting product within an hour at 1 kPa and up to 400 °C."}}, "precursor_on_a_full_layer": {"W(110)": {"cell": "1.48 nm², with 196 atoms in the slab and its layer, 2×2 k-points and a cutoff of 510 eV", "whole_molecule": {"held_by": "no bond or hydrogen bond, going by distances", "shortest_distances_Å": {"its Hf to an inhibitor's H": 2.85}, "height_of_its_Hf_above_the_undisturbed_layer's_highest_heavy_atom_Å": 2.6, "bader_charge_of_the_bound_molecule_e": 0.0, "binding_energy_eV": {"r²SCAN+rVV10": -0.36, "rev-vdW-DF2": -0.31, "optB88-vdW": -0.49, "spread": "0.18 eV (50%)"}, "vibrations": "estimated", "desorption": {"log10_rate_constant_per_second": {"r²SCAN+rVV10": ["at once", "at once", "at once"], "rev-vdW-DF2": ["at once", "at once", "at once"], "optB88-vdW": [12.0, 12.9, "at once"]}}}}}, "precursor_on_a_layer_with_one_molecule_missing": {"W(110)": {"cell": "1.48 nm², with 180 atoms in the slab and its layer, 2×2 k-points and a cutoff of 510 eV", "whole_molecule": {"held_by": "no bond or hydrogen bond, going by distances", "shortest_distances_Å": {"its Hf to an inhibitor's H": 2.85}, "height_of_its_Hf_above_the_undisturbed_layer's_highest_heavy_atom_Å": -0.6, "bader_charge_of_the_bound_molecule_e": -0.02, "binding_energy_eV": {"r²SCAN+rVV10": -0.65, "rev-vdW-DF2": -0.57, "optB88-vdW": -0.85, "spread": "0.28 eV (43%)"}, "vibrations": "estimated", "desorption": {"log10_prefactor_per_second_at_250_C": 16.5, "log10_rate_constant_per_second": {"r²SCAN+rVV10": [10.1, 11.3, 12.1], "rev-vdW-DF2": [11.1, 12.1, 12.8], "optB88-vdW": [7.6, 9.3, 10.5], "spread": [3.5, 2.8, 2.3]}}}, "notes_on_the_results": {"doubts": ["The search met a form of the layer that lies 0.20 eV below the one that it was given, and its energies count from that."]}}}, "comparison": {"about": "These are calculated steps on ideal slabs, and no forecast of whether or where a film grows, even where the methods agree. A rule that we built on such steps called 22 of 50 published cases of selective deposition rightly (44%), where always saying “no selectivity” gets 25. What follows comes from the same states as the rates above. The precursor's uptake is how often an empty site gains it for at least a second. Where the bound molecule stays that long, every collision is assumed to count, less any that a calculated saddle before that state turns back. Otherwise it's the collisions times the chance of its likeliest reaction that leaves its central atom there. It has a range where a product can fall back or carry that atom off, or where the whole molecule, if it ignored its neighbours, would fill most sites but leaves within a second, as the further step that uses that state up takes a second or no time. Where r²SCAN+rVV10 has a by-product leave within that second, its calculated exit is the further step, and gives no range. By our own criterion the inhibitor stays where a lone molecule takes the layer's form within 100 s at 100 Pa, and then can't return to the gas within a second. A form that loses an H to a metal, or an acidic one to a bare metallic nitride's N or a metal's adsorbed O (whose hop to the metal is assumed), stays instead unless it's over 0.2 eV uphill in free energy, with that H adsorbed or gone as H₂ at 0.1 Pa, and always where we lack the H's energy. The layer is then taken to be complete, unless heat removes one of its molecules, or takes one over the top of a scission on a metal (other than a β hydrogen's), within a second, which may only thin it, and the precursor then has no rate. Nor has it where a form that wouldn't last crosses such a top, or loses one of two fragments other than H, sooner than it returns to the gas. Otherwise, where no form stays the surface is taken to be clean, though a few molecules may still break there, and where only another form does, whose layer wasn't calculated, the precursor has no rate. A layer is full by our own cut-off on what a further molecule gains, and a missing molecule's site is as it was before the inhibitor came. Further bonds, cross-links and reactions of a molecule's leftover ligands are left out, and only a few sorts of loss were searched. A form that has given off a by-product is assumed not to return, though on a hydroxylated oxide it might, by taking a neighbouring OH's proton.", "the_inhibitor's_fate": {"W(110)": {"r²SCAN+rVV10": ["stays", "stays", "stays"], "rev-vdW-DF2": ["stays", "stays", "stays"], "optB88-vdW": ["stays", "stays", "stays"]}, "Si₃N₄": {"r²SCAN+rVV10": ["reacts too slowly to stay", "reacts too slowly to stay", "reacts too slowly to stay"], "rev-vdW-DF2": ["reacts too slowly to stay", "reacts too slowly to stay", "reacts too slowly to stay"], "optB88-vdW": ["reacts too slowly to stay", "reacts too slowly to stay", "reacts too slowly to stay"], "HSE06-D3(BJ)": ["reacts too slowly to stay", "reacts too slowly to stay", "reacts too slowly to stay"], "ωB97M-V": ["reacts too slowly to stay", "reacts too slowly to stay", "reacts too slowly to stay"]}}, "log10_of_the_precursor's_uptake_on_W(110)_over_that_on_Si₃N₄": {"without the inhibitor": {"r²SCAN+rVV10": [0.0, 0.0, 0.0], "rev-vdW-DF2": [0.0, 0.0, 0.0], "optB88-vdW": [0.0, 0.0, 0.0], "spread": [0.0, 0.0, 0.0]}}, "at_250_C": {"the inhibitor": "By r²SCAN+rVV10, on W(110) the inhibitor stays, and on Si₃N₄ it reacts too slowly to stay. On W(110) each of its molecules keeps a reactive group on its Si, whose further reactions are left out. On W(110) no rate is given for the layer's loss by H₂O.", "without the inhibitor": "By r²SCAN+rVV10, on W(110) the precursor binds by 3.1 eV and stays, and is assumed to be taken up at every collision, which is an upper limit, as any barrier on its way in is left out. On Si₃N₄ the precursor binds by 2.1 eV and stays, and is assumed to be taken up at every collision, which is an upper limit, as any barrier on its way in is left out. Its calculated uptake is within tenfold on the two by all 3 methods. It's over 1 s⁻¹ on both by all 3 methods."}}}